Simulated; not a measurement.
{"formula": "Bi2Sn2O7", "space_group": "Fd-3m", "property": "point defect", "of": {"defect": "Sn vacancy"}, "method": {"name": "r²SCAN supercell at one k-point, searched from several starting structures in PBEsol, corrected for its size, and set against HSE06's band edges", "program": "VASP 6.6.1, with our DFT code for the band edges and the permittivity, and pydefect 0.10.1 for the correction", "known_error": "This sort of defect wasn't checked systematically, but donors' levels deeper than 0.1 eV were 0.4 eV from measured ones on average, and anion vacancies' 0.6 eV; formation energies were 0.5 eV off for Schottky and Frenkel pairs, nearly all in halides, and a like calculation of neutral oxygen vacancies was 0.8 eV off."}, "notes": ["Charges from +4 to −4 were calculated, in a supercell of 88 atoms whose images lie 10.6 Å apart. There, at one mean-value k-point, away from Γ, VASP relaxed 58 defect structures with PBEsol, and then, with r²SCAN, the best at each charge that the defect held. A relaxation stops, often at its first step in the second functional, once it is predicted to gain under 4 meV more in the first or 8 meV in the second, and that gain is counted. One that runs out of steps may have up to 50 meV left. The size correction (after Kumagai and Oba) uses a static permittivity taken as over 200. In our DFT code's perturbation theory with r²SCAN a polar vibration is imaginary, at 46i cm⁻¹, so the crystal has no static permittivity of its own, and that vibration is taken as real and very soft.", "The band edges are HSE06's, by our DFT code, 3.8 eV apart. Aligned by the mean electrostatic potential, HSE06's valence-band top lies 0.56 eV below r²SCAN's, and its conduction-band bottom 0.13 eV above r²SCAN's, whose gap is 3.14 eV with the supercell's settings. These values leave out spin–orbit coupling, which narrows the ground state's gap by 0.45 eV. Unless it is said below, a deep level stays put while those edges move, so its depth changes by that edge's shift.", "At a charge of −2 or above, the vacancy's holes can bond the anions around it in many ways. So further starting structures brought those anions together, or moved one towards the empty site. The most promising new structures, if any, were also relaxed in r²SCAN, and count where it finds them clearly lower. A still lower one isn't ruled out.", "Only the nearest neighbours are listed, so longer bonds may be left out.", "The remaining notes are on the crystal's structure and ground state.", "A real form can lie above another if it is made at high pressure or temperature. DFT can also misrank two forms, as r²SCAN puts rutile above anatase, and hcp Co above bcc.", "With spin–orbit coupling a gap in r²SCAN is usually too narrow, so it needn't be nearer the real one than the gap without."], "caution": "Some of these results are doubtful; see the notes after them.", "structure": {"origin_choice": 2, "cell": {"a": 10.625}, "sites": [["Bi", "16c", 0, 0, 0], ["Sn", "16d", 0.5, 0.5, 0.5], ["O", "8a", 0.125, 0.125, 0.125], ["O", "48f", 0.4191, 0.125, 0.125]], "relaxed_in": "r²SCAN", "starting_structure": "a calculated one from the Materials Project"}, "values": {"stable_charges": null, "transition_levels": null, "formation_energy_with_fermi_level_at_valence_band_top_eV": null, "formation_energy_with_fermi_level_in_mid_gap_eV": null}, "ground_state": {"method": "r²SCAN", "program": "our DFT code", "energy_above_hull_meV_per_atom": 22, "magnetic_order": "none"}, "notes_on_the_results": {"notes": ["By its imaginary polar vibration the perfect crystal would distort at 0 K, and these numbers are for the undistorted form.", "The defect's levels aren't settled, since the perfect crystal itself gains by the distortion that the defect sets off.", "What follows is what came out all the same, and none of it is settled. Started from the distortion around one of the defect's states, the perfect supercell falls by 0.58 eV in PBEsol, and each state's energy may hold a gain of that kind. As the Fermi level rises through the gap, the defect's charge goes from +4 to +3, then +1, then −2, then −3, then −4. (+4/+3) lies 0.96 eV above the valence-band top and 2.86 eV below the conduction-band bottom. (+3/+1) lies 1.21 eV above the valence-band top and 2.62 eV below the conduction-band bottom. It takes more than one electron at once (negative U), and there the charge +2 lies 0.13 eV higher. (+1/−2) lies 1.25 eV above the valence-band top and 2.58 eV below the conduction-band bottom. It takes more than one electron at once (negative U), and there the charge 0 lies 0.06 eV higher and −1 lies 0.20 eV higher. (−2/−3) lies 1.39 eV above the valence-band top and 2.44 eV below the conduction-band bottom. (−3/−4) lies 1.71 eV above the valence-band top and 2.12 eV below the conduction-band bottom.", "At a charge of −4, its 6 nearest O (at first 2.07 Å away) move about 0.2 Å outwards. At a charge of −3, with one unpaired electron and 83% of the atoms' spin on five O and one Bi, its 6 nearest O (at first 2.07 Å away) move about 0.2 Å outwards. At a charge of −2, its 6 nearest O (at first 2.07 Å away) move by 0.1 to 0.4 Å outwards. At a charge of +1, with one unpaired electron and 92% of the atoms' spin on two O, its 6 nearest O (at first 2.07 Å away) move by up to 0.6 Å outwards and 0.3 Å inwards, and two O have formed a bond of 1.33 Å. At a charge of +3, with one unpaired electron and 74% of the atoms' spin on two O, one O atom nearby moves 2.1 Å, into the empty site, and then has 2 O at 1.34 to 1.39 Å.", "At a charge of 0 it can rearrange, but the best such structure that was found misses being stable by 0.06 eV where it comes nearest: one O atom nearby moves 1.6 Å, and then has 1 O at 1.39 Å.", "Formation energy, not settled: 3.35 eV with the Fermi level in mid-gap (0.77 eV at the valence-band top and −4.31 eV at the conduction-band bottom), under the conditions of growth that favour the defect most, with a chemical potential, counted from the element at 0 K, of −3.45 eV for Sn, in equilibrium with O₂ gas at 1000 K and 1 bar and solid Bi₂O₃ from the Materials Project. Under the conditions that favour it least, it costs 2.19 eV more. Where the energy is below zero, the defect would form until it had moved the Fermi level.", "At a charge of −3 the defect can capture an electron from the conduction-band bottom, which frees 2.12 eV. Its luminescence isn't settled, since its levels aren't, so these numbers are only for information. The atoms then move, by 15.7 amu^½ Å in mass-weighted distance, and give 0.28 eV to phonons, so the emission peaks at 1.84 eV. Of that relaxation, 0.23 eV is the correction for the cell's size, mostly for the ions' polarisation beyond it. The motion and its forces are only those within the cell. They relax too little within the cell for the phonons' energy to be told from noise, but by a classical estimate the band is 0.28 eV wide at half its height at 300 K. As it came, that energy is 210 meV, for a Huang–Rhys factor of 1.3, which is only for information. The two states' parabolas cross 3.0 eV up, which is the classical barrier to capture without light. Any error in HSE06's gap passes into these energies.", "The remaining notes are on the crystal's structure and ground state.", "The crystal lies 22 meV per atom above another structure of this formula, one from OQMD in space group Cc.", "Without spin–orbit coupling, a wide gap in r²SCAN of an oxide of Bi is typically within about 10% of the measured edge of absorption."]}, "run_times": {"this_property": ["Our DFT code, HSE06 single point with band energies (22 atoms, 16 k-points, bands at 3 k-points): 45 s on 16 vCPUs (AMD EPYC).", "Our DFT code, r²SCAN single point with band energies (22 atoms, 4×4×4 k-mesh, bands at 4 k-points): 11 s on 4 vCPUs (Intel Xeon 6975P-C).", "Our DFT code, r²SCAN DFPT Γ-point phonons, permittivity and Born charges with their ground state (22 atoms, 3×3×3 k-mesh, further k-points of its own for the field's response): 3.9 min on 4 vCPUs (Intel Xeon Platinum 8375C).", "pydefect, finite-size charge corrections, 74 runs: 2 to 6 s each on 4 vCPUs, summing to 3.2 min.", "Its runs, timed or not, include those on the perfect crystal, and any on an element, but not those behind its hull of competing phases."]}}